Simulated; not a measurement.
{"formula": "La2Ti3O9", "space_group": "C2/m", "property": "point defect", "of": {"defect": "O vacancy", "site": ["O", "2c", 0, 0, 0.5]}, "method": {"name": "HSE06 supercell at one k-point, with the atoms held where r²SCAN left them after a search in PBEsol, and corrected for its size", "program": "VASP 6.6.1, with our DFT code for the band gap and the permittivities, and pydefect 0.10.1 for the correction", "known_error": "Seven anion vacancies' levels were 0.5 eV from measured ones on average."}, "notes": ["A shallow level's depth isn't the hybrid's own, since the model takes its mass and permittivity from the study in r²SCAN. In such a compound of Ti, HSE06's gap may be too wide as well as too narrow, and the levels' depths err with it.", "The remaining notes are on the crystal's structure and ground state.", "The gap in r²SCAN is typically 20 to 30% too narrow, by our tests."], "caution": "Some of these results are doubtful; see the notes after them.", "values": {"host_band_gap_eV": 3.56, "stable_charges": [2, 1, 0], "further_charges_may_be_stable": true, "transition_levels": [{"charges": "+2/+1", "above_valence_band_eV": 3.56, "below_conduction_band_eV": 0.0, "kind": "shallow donor"}, {"charges": "+1/0", "above_valence_band_eV": 3.56, "below_conduction_band_eV": 0.0, "kind": "shallow donor"}]}, "structure": {"cell": {"a": 16.408, "b": 5.463, "c": 9.528, "beta": 125}, "sites": [["La", "2a", 0, 0, 0], ["La", "2d", 0, 0.5, 0.5], ["La", "4i", 0.1683, 0, 0.5017], ["Ti", "4i", 0.0907, 0, 0.76], ["Ti", "4i", 0.2477, 0, 0.2323], ["Ti", "4i", 0.4182, 0, 0.7553], ["O", "2b", 0, 0.5, 0], ["O", "2c", 0, 0, 0.5], ["O", "4i", 0.1543, 0, 0.9972], ["O", "4i", 0.3293, 0, 0.5001], ["O", "8j", 0.0083, 0.242, 0.2669], ["O", "8j", 0.1591, 0.2511, 0.7263], ["O", "8j", 0.1665, 0.2397, 0.2588]], "relaxed_in": "r²SCAN", "starting_structure": "a calculated one from the Materials Project"}, "ground_state": {"method": "r²SCAN", "program": "our DFT code", "energy_above_hull_meV_per_atom": 31, "magnetic_order": "none"}, "notes_on_the_results": {"notes": ["The perfect crystal gains by a distortion that a defect or a carrier set off in another calculation, so it is probably unstable at 0 K, and these numbers are for the undistorted form.", "Charges from +2 to 0 were calculated, in a supercell of 84 atoms whose images lie 9.5 Å apart. There, at one mean-value k-point, away from Γ, VASP relaxed eight defect structures with PBEsol, and then, with r²SCAN, the best at each charge that the defect held. A relaxation stops, often at its first step in the second functional, once it is predicted to gain under 4 meV more in the first or 8 meV in the second, and that gain is counted. One that runs out of steps may have up to 50 meV left. The size correction (after Kumagai and Oba) uses a static permittivity taken as 156 to over 200 by axis. In our DFT code's perturbation theory with r²SCAN a polar vibration is imaginary, at 82i cm⁻¹, so the crystal has no static permittivity of its own, and that vibration is taken as real and very soft. Of three sites it is on the one that is lowest at a charge of +2, by 0.58 and 1.01 eV in PBEsol. Its other charges were started only there, and on another site its levels may differ. Of the seven sites that O has, only three were calculated.", "VASP then ran HSE06 on two of the defect's structures and on the perfect cell, with the atoms held. Those are the states that were stable in r²SCAN or might become so, and the hybrid hasn't tested any other charge. The valence-band top is the perfect cell's highest level, moved by r²SCAN's step from its k-point to the true top, and the gap of 3.6 eV is HSE06's by our DFT code.", "As the Fermi level rises through the gap, the defect's charge goes from +2 to +1, then 0. (+2/+1) is shallow: no deeper state of its electron was found, and a hydrogen-like model with a calculated band mass of 0.75 free-electron masses binds it by under 0.01 eV. (+1/0) is shallow: no deeper state of its electron was found, and a hydrogen-like model with a calculated band mass of 0.75 free-electron masses binds it by under 0.01 eV. No negative state was found to be stable in the gap.", "Counting from the valence-band top, the study from r²SCAN's energies, in the same gap, has (+2/+1) shallow, under 0.01 eV from the conduction-band bottom by a hydrogen-like model; (+1/0) shallow, under 0.01 eV from the conduction-band bottom by a hydrogen-like model.", "At a charge of +2, its 2 nearest Ti (at first 2.03 Å away) move about 0.1 Å outwards.", "In HSE06 some of the charge is in a band at a charge of +1, so that state is left out.", "No run was made at a negative charge, since the search stops where PBEsol shows no level of the defect's own for more electrons, so such a state isn't ruled out.", "These further numbers aren't settled. A state at a charge of +1 isn't counted, since some of the charge is in a band. If it is counted, then by HSE06's own states, at +2 and +1, (+2/+1) lies 0.11 eV inside the conduction band. The energy of so spread an electron depends on the cell. At its one k-point, the perfect crystal's lowest empty level lies 0.22 eV above the conduction-band bottom, and the electron gains up to 0.12 eV by exchange with itself.", "Another form of this crystal is 1 meV per atom lower, so this one may be unstable to a distortion that this supercell can't hold."]}, "run_times": {"this_property": ["Our DFT code, r²SCAN single point (28 atoms, 36 k-points): 14 s on 4 vCPUs (Intel Xeon 6975P-C).", "Our DFT code, HSE06 single point with band energies (28 atoms, 36 k-points, bands at 3 k-points): 5.5 min on 16 vCPUs (AMD EPYC).", "Our DFT code, r²SCAN single point with band energies (28 atoms, 72 k-points, bands at 4 k-points): 16 s on 16 vCPUs (Intel Xeon).", "Our DFT code, r²SCAN DFPT Γ-point phonons, permittivity and Born charges with their ground state (28 atoms, 45 k-points, further k-points of its own for the field's response): 7 s on one H100 GPU.", "pydefect, finite-size charge corrections, 9 runs: 2 to 4 s each on 4 vCPUs, summing to 23 s.", "Its runs, timed or not, include those on the perfect crystal, and the semilocal search for the defect's structures."]}}